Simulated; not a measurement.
{"property": "capture of carriers at a defect's level", "host": "β-Ga₂O₃", "formula": "Ga2O3", "space_group": "C2/m", "defect": "C on a site of O next to an interstitial Li", "symbol": "C_O–Li_i", "level": "(+3/+2)", "lies_on": "site 3 of O's 3 kinds (3 Ga at a mean 1.87 Å in the crystal)", "method": "Every value is calculated by DFT, and not measured, in our plane-wave PAW DFT code. Each is under its method's name: the screened hybrid HSE06; DD-r²SCAN, which is r²SCAN with a share of 1/ε∞ = 0.265 of unscreened exact exchange; the middle-range hybrid HISS; or plain r²SCAN, whose gap is too narrow. The cell has 170 sites, on r²SCAN's lattice, with one mean-value k-point and smooth cutoffs centred on 510 eV (HSE06 and HISS) and 540 eV (DD-r²SCAN and r²SCAN). Each charge's start came from a search of many sites, shapes and spins in r²SCAN and HSE06, on an earlier build. HSE06 relaxed those starts. To find two states that a downhill path joins, one charge's structure is then given the other charge and relaxed. Each method relaxed both states at those spins, and followed each along the line through the minima, with closed shells kept unpolarised. Lower electronic states were searched for at both minima's structures, and not at the other points. The points take a looser SCF tolerance than the default, which moved a test's energy by under 0.2 meV. Where the carrier leaves its orbital on the defect, the difference of the two curves is extended as a straight line. Levels have Kumagai and Oba's correction (Phys. Rev. B 89, 195205), and count from that method's own band edges. The ions beyond the cell are added, as a second vibration that a point charge displaces, to the relaxation energies, Huang–Rhys factors, light, barriers and cross-sections. Cross-sections follow Alkauskas, Yan and Van de Walle (Phys. Rev. B 90, 075202), on each method's anharmonic curves. All take HSE06's electron–phonon coupling with the bands within 26 meV of the edge, uncorrected for the cell's charge, and a point charge's Sommerfeld factor at HSE06's harmonic mean mass. That analysis is by our own code. There is no spin–orbit coupling, dispersion term, vibrational entropy or narrowing of the gap by vibrations.", "lab_check": {"result": "This kind missed most of the marks that were set before it was compared with measurements. Only its levels passed. The figures are HSE06's, mostly for Si, Ge and GaN, and no gate oxide or silicon nitride was checked.", "levels": "Passed in HSE06 and DD-r²SCAN, and missed in the other two. 55 of 57 were found, and missed by 0.13 eV on average (10% of the gap), and by up to 0.67. DD-r²SCAN's missed by 0.13, HISS's by 0.18 and r²SCAN's by 0.28. Differences within a host missed by 0.14 eV, which is 90% of their mean size, though those over 0.2 eV had the right sign in 93% of pairs. The only three in oxides (Ga₂O₃ and ZnO) were all about 0.4 eV too shallow (34 to 71% of their depth). HSE06's gaps of GaN and AlN are 8% too narrow, and the other hybrids' 5 to 16% too wide. Oxides' gaps may be further off.", "relaxation_energies": "Missed. 20 were too large by 0.17 eV on average (53% of the measured mean), as an offset and not a factor, and the other hybrids' were larger still. In GaN about 0.07 eV of that comes from how the measured ones are defined. Changes within a host were good to 28%, and those over 0.1 eV had the right sign in 96% of pairs. Ten phonon energies were 37% too low, largely as they leave out the ions beyond the cell.", "light": "Missed. All 16 energies were too low, by 0.45 eV on average (17%; DD-r²SCAN's missed by 12% and HISS's by 11%) and by up to 1.3 in ZnO, though changes over 0.2 eV within a host all had the right sign. Ten widths in GaN were within 11% on average, but their order was unreliable.", "cross_sections": "Missed badly. 30 of 44 got a value. The 16 that release under three times their relaxation energy were off by a median factor of 10, and by up to 10⁵. The other 14 were off by a median factor of about 6,000, and by up to 10¹⁰ or more, nearly all too low, as were all 7 at attractive centres.", "barriers": "Missed. The cross-sections' own had a value for only 11, which missed by 0.02 eV on average, or as much as their size. Of the 16 classical barriers on the curves, 8 were under 0.1 eV, and the rest were 0.12 to 2.3 eV. So a high barrier or a small cross-section here doesn't show that the real capture is slow."}, "known_error": "A random sample, of 69 levels of 25 defects, was repeated in HSE06 in a cell about twice as large, at one k-point. In gaps over 2 eV the levels moved by 0.3% of the gap on average, the relaxation energies by 1.5% of their mean and the barriers by 5% of theirs. In narrower gaps those were 1.3%, 7% and 27%, the last mostly in a few cases. Cross-sections typically moved under twofold, but at worst by over 10⁵ (in Ge). By the later, fuller set of those repeats, about one in nine distances between the minima, and one in seven Huang–Rhys factors, moved by 10% or more. Searching 26 crossings in all coordinates changed their barriers by about 20% of their mean, and lowered 5 by over 0.1 eV. In a small cell, VASP's HSE06 repeated 172 sums of the two relaxation energies to 0.3% of their mean in the wider gaps, and to 0.5% in the narrower. In one more it ended in another electronic state, and was 55% higher. A barrier that rests on an extended curve is rough. Searching 61 defects again, with three times the random moves, found a lower state at 7 of their 183 stable charges (4%).", "definitions": "Q is the mass-weighted distance along the straight line from the higher charge's minimum (x = 0) to the lower's (x = 1). A charge's relaxation energy is its energy at the other's structure above its own minimum. Its phonon energy is from the cell's curvature along Q about that minimum, and its Huang–Rhys factor counts the phonons in its relaxation. A barrier on the curves is the least classical energy at which the two states meet, with the carrier at its band's edge. Tunnelling or a crossing off the line can make a real activation energy far lower, and a repulsive centre's field adds to it. Marcus's is (released − λ)²/4λ, for the mean relaxation energy λ, where the two are within twofold. A capture is inverted if it releases more than the final charge's relaxation energy. Light's energies are vertical ones, between the level and that band's edge. They're given where they lie in the gap and both charges keep the carrier on the defect, and don't show that it glows. A width is at half height, for a Gaussian. It takes one vibration along the line for all those in the cell, and so is narrower than they would give wherever soft and stiff ones both take part. A cross-section is for direct capture by many phonons alone, into one final structure, and is the coefficient over √(3kT/m), with the density-of-states mass. It leaves out capture through excited or hydrogen-like states, other vibrations, Auger capture and light, so a real one can be far larger. The carrier is taken to be in its band, though many oxides trap holes by themselves. A host's atom between the sites, with an empty site beside it, has sometimes just swung aside by about 1 Å, with its bonds whole. A small v is a vacancy.", "notes_with_values_in_HSE06_unless_they_name_another_method": ["In this host HSE06 traps a hole with no defect, about 0.24 eV from its band's edge. So a defect binds one only by as much as its level is deeper than that.", "Some of these results are doubtful; see the notes after them."], "band_gap_eV": {"HSE06": 4.21, "DD-r²SCAN": 5.54, "HISS": 5.39, "r²SCAN": 3.02}, "level_above_valence_band_eV": {"HSE06": 1.17, "DD-r²SCAN": 1.75, "HISS": 1.77, "r²SCAN": 0.25}, "distance_between_the_minima_u½Å": {"HSE06": 3.26, "DD-r²SCAN": 3.2, "HISS": 3.22, "r²SCAN": 3.16}, "longest_move_of_an_atom_Å": {"HSE06": 0.24, "DD-r²SCAN": 0.23, "HISS": 0.23, "r²SCAN": 0.23}, "part_of_each_relaxation_energy_from_ions_beyond_the_cell_eV": 0.3, "states": [{"charge": 3, "net_spin_μB": 0, "structure_in_HSE06": "One Li lies between the sites, with 3 O at 1.74 to 1.86 Å and 4 Ga at 2.37 to 2.60 Å. One C lies 0.96 Å from a 3-fold site of O, with 1 O at 1.30 Å and 2 Ga at 2.01 Å. Those two atoms are 3.11 Å apart. Of the host's other atoms, these have drawn apart: Ga–O from 1.94 to 2.54 Å.", "relaxation_energy_eV": {"HSE06": 1.36, "DD-r²SCAN": 1.47, "HISS": 1.56, "r²SCAN": 1.08}, "phonon_energy_meV": {"HSE06": 30, "DD-r²SCAN": 32, "HISS": 33, "r²SCAN": 28}, "Huang_Rhys_factor": {"HSE06": 39.0, "DD-r²SCAN": 40.0, "HISS": 42.0, "r²SCAN": 31.0}}, {"charge": 2, "net_spin_μB": 1, "structure_in_HSE06": "One Li lies between the sites, with 3 O at 1.73 to 1.86 Å and 4 Ga at 2.40 to 2.54 Å. One C lies 0.77 Å from a 3-fold site of O, with 1 O at 1.43 Å and 3 Ga at 1.97 to 2.26 Å. Those two atoms are 3.07 Å apart.", "relaxation_energy_eV": {"HSE06": 1.57, "DD-r²SCAN": 1.63, "HISS": 1.68, "r²SCAN": 1.43}, "phonon_energy_meV": {"HSE06": 33, "DD-r²SCAN": 34, "HISS": 34, "r²SCAN": 31}, "Huang_Rhys_factor": {"HSE06": 43.0, "DD-r²SCAN": 43.0, "HISS": 44.0, "r²SCAN": 40.0}}], "electron_capture": {"reaction": "C_O–Li_i(+3) + e⁻ → C_O–Li_i(+2)", "centre": "attractive", "energy_released_eV": {"HSE06": 3.04, "DD-r²SCAN": 3.79, "HISS": 3.62, "r²SCAN": 2.77}, "barrier_rests_on_an_extended_curve_in": "HSE06 and r²SCAN", "Marcus's_barrier_eV": {"HSE06": 0.42, "DD-r²SCAN": 0.8, "HISS": 0.62, "r²SCAN": 0.45}, "emitted_light_eV": {"HSE06": 1.47, "DD-r²SCAN": 2.15, "HISS": 1.94, "r²SCAN": 1.33}, "its_width_at_0_K_eV": {"HSE06": 0.59, "DD-r²SCAN": 0.61, "HISS": 0.61, "r²SCAN": 0.58}, "absorbed_light_that_frees_the_carrier_eV": {"DD-r²SCAN": 5.26, "HISS": 5.18}, "doubts_on_the_cross_section": "With the coupling at C_O–Li_i(+3) instead, HSE06 gives 2e-19 cm². An attractive centre often captures much faster through its hydrogen-like states.", "direct_multiphonon_cross_section_at_300_K_cm²": {"HSE06": 9.3e-18, "DD-r²SCAN": 8.3e-22, "HISS": 2.2e-20, "r²SCAN": 3.5e-17}, "its_range_among_the_hybrids_in_decades": 4.0, "in_HSE06": {"coupling_eV_per_u½Å": 0.02, "coupling_taken_at": "C_O–Li_i(+2)", "Sommerfeld_factor_at_300_K": 23.0, "coefficient_at_300_K_cm³_per_s": 2.1e-10, "cross_section_cm²": {"150 K": 1.6e-18, "450 K": 4.6e-17}, "its_activation_energy_near_300_K_eV": 0.1}}, "hole_capture": {"reaction": "C_O–Li_i(+2) + h⁺ → C_O–Li_i(+3)", "centre": "repulsive", "energy_released_eV": {"HSE06": 1.17, "DD-r²SCAN": 1.75, "HISS": 1.77, "r²SCAN": 0.25}, "barrier_on_the_curves_eV": {"HSE06": 0.01, "DD-r²SCAN": 0.02, "HISS": 0.01}, "Marcus's_barrier_eV": {"HSE06": 0.01, "DD-r²SCAN": 0.01, "HISS": 0.0, "r²SCAN": 0.2}, "emitted_light_eV": {"DD-r²SCAN": 0.28, "HISS": 0.21}, "absorbed_light_that_frees_the_carrier_eV": {"HSE06": 2.74, "DD-r²SCAN": 3.39, "HISS": 3.45, "r²SCAN": 1.69}, "doubts_on_the_cross_section": "A point charge overstates the repulsion of so heavy or weakly screened a carrier.", "direct_multiphonon_cross_section_at_300_K_cm²": {"HSE06": 3.9e-24, "DD-r²SCAN": 3.4e-24, "HISS": 4.1e-24, "r²SCAN": "under 1e-24"}, "its_range_among_the_hybrids_in_decades": 0.1, "in_HSE06": {"coupling_eV_per_u½Å": 0.0065, "coupling_taken_at": "C_O–Li_i(+3)", "Sommerfeld_factor_at_300_K": 2.8e-09, "coefficient_at_300_K_cm³_per_s": 2.3e-17, "cross_section_cm²": {"150 K": "under 1e-24", "450 K": 5.5e-23}, "its_activation_energy_near_300_K_eV": 0.18}}, "agreement_between_methods": {"the_level_lies": {"in the gap's lower half": "HSE06, DD-r²SCAN, HISS and r²SCAN"}, "the_lower_barrier_on_the_curves_is": {"the hole's": "HSE06, DD-r²SCAN, HISS and r²SCAN"}, "the_electron's_capture_is": {"inverted": "HSE06, DD-r²SCAN, HISS and r²SCAN"}, "the_hole's_capture_is": {"not inverted": "HSE06 and r²SCAN", "inverted": "DD-r²SCAN and HISS"}, "range_of_λ_among_the_hybrids_as_percent_of_its_mean": 10}, "atoms_in_HSE06": {"orbital_that_takes_the_carrier": "By Löwdin's projections at x = 0.5 and one k-point, which can make like atoms differ, it has 54% on C1 (mostly p), 11% on O1 (mostly p) and 6% on Ga5 (mostly p), and 1% on the half of the atoms that is furthest from the defect.", "bonds_and_near_distances_that_change_most_Å_from_+3_to_+2": ["Ga5–C1 2.672 → 2.257", "Ga7–O1 2.538 → 2.321", "O1–C1 1.297 → 1.435", "O5–Li1 2.421 → 2.542", "Ga6–O1 2.072 → 2.001", "Ga1–Li1 2.601 → 2.536"], "columns": "atom | place at x = 0, in Å from the defect's middle | move to x = 1, in Å | moments at x = 0 and 1, in μB | Bader charges likewise", "nearest_atoms": ["Li1 | 1.03 0.01 1.16 | -0.04 -0.01 -0.09 | 0.00 0.01 | 0.87 0.87", "C1 | -1.03 -0.01 -1.16 | -0.20 0.00 0.13 | 0.00 0.49 | 0.14 -0.40", "O1 | -1.10 -0.01 -2.46 | 0.07 0.00 0.00 | 0.00 0.08 | -1.28 -1.24", "O2 | 2.68 -0.02 0.61 | -0.02 0.01 0.00 | 0.00 0.00 | -1.40 -1.40", "O3 | -0.03 1.44 1.65 | 0.01 0.00 0.01 | 0.00 0.01 | -1.37 -1.38", "O4 | -0.02 -1.44 1.64 | 0.00 -0.01 0.02 | 0.00 0.01 | -1.38 -1.38", "Ga1 | -0.48 -1.65 -0.15 | -0.06 0.03 0.01 | 0.00 0.04 | 1.81 1.78", "Ga2 | -0.51 1.64 -0.14 | -0.03 -0.04 0.00 | 0.00 0.04 | 1.81 1.78", "Ga3 | -0.40 0.00 3.04 | 0.01 0.00 -0.01 | 0.00 0.00 | 2.04 2.03", "O5 | 1.61 0.01 3.51 | -0.01 0.00 0.03 | 0.00 0.00 | -1.36 -1.36", "Ga4 | 3.16 0.00 2.43 | -0.03 0.01 0.00 | 0.00 0.00 | 1.96 1.96", "Ga5 | -3.64 0.00 -0.57 | 0.19 -0.01 -0.05 | 0.00 0.10 | 1.99 1.96", "O6 | -3.21 1.48 -1.95 | 0.00 0.06 -0.06 | 0.00 0.04 | -1.32 -1.33", "Ga6 | -1.98 -1.67 -3.33 | 0.08 0.07 0.03 | 0.00 0.01 | 1.97 1.97", "Ga7 | 1.43 -0.02 -2.68 | -0.14 0.01 0.06 | 0.00 0.01 | 2.02 2.03"]}, "curves_in_HSE06": {"columns": "x | Q in u½Å | the cell's energy in eV above its own minimum, of C_O–Li_i(+3) | of C_O–Li_i(+2). Brackets mark a point that the curve leaves out, as one charge's electrons are changing their state there or before it, and a dash one that wasn't obtained.", "points": ["-1.53 | -4.98 | 2.585 | –", "-1.11 | -3.60 | 1.389 | –", "-0.72 | -2.34 | 0.596 | (3.373)", "-0.35 | -1.14 | 0.143 | 2.249", "0.00 | 0.00 | 0.000 | 1.271", "0.25 | 0.81 | 0.072 | 0.727", "0.50 | 1.63 | 0.282 | 0.328", "0.75 | 2.44 | 0.619 | 0.083", "1.00 | 3.26 | 1.067 | 0.000", "1.33 | 4.32 | 1.785 | 0.147", "1.65 | 5.39 | (2.634) | 0.614", "1.98 | 6.44 | (3.552) | 1.427", "2.29 | 7.45 | – | 2.651"]}, "host_crystal": {"primitive_cell_Å": ["0.0000 3.0398 0.0000", "-1.3888 0.0000 5.6410", "6.1283 -1.5199 0.0022"], "supercell_matrix": [[-2, -2, -1], [-4, 1, 0], [1, -1, -2]], "nearest_image_Å": 12.6, "means_over_directions_in_r²SCAN": {"optical_permittivity": 3.78, "static_permittivity": 11.0, "mean_longitudinal_optical_phonon_meV": 80}, "masses_of_one_band_and_valley_in_HSE06": {"electron": {"density_of_states": 0.27, "harmonic_mean": 0.27}, "hole": {"density_of_states": 3.7, "harmonic_mean": 3.6}}}, "notes_on_the_results": {"notes_with_values_in_HSE06_unless_they_name_another_method": ["This C_O–Li_i(+3) lies 1.04 eV above the lowest that was found at that charge, which lies on site 1 of O's 3 kinds (3 Ga at a mean 1.91 Å in the crystal). The level between the two charges' lowest states, which needs a change of site, is at 2.21 eV from the valence band's edge.", "The search for starts, in HSE06 or r²SCAN, met a state well under its own lowest C_O–Li_i(+3), at this charge or another, in which the host had rearranged further or another defect had formed. That state wasn't taken as a start.", "At the other charge's structure C_O–Li_i(+3) has a lower electronic state than the one whose values are given: by 0.07 eV in HSE06 (net spin 0 μB), 0.17 eV in DD-r²SCAN (net spin 0 μB), 0.10 eV in HISS (net spin 0 μB) and 0.07 eV in r²SCAN (net spin 0 μB).", "C_O–Li_i(+2) is never the lowest charge (a negative U), by at least 0.27 eV: +3 and +1 are equal at 1.94 eV from the valence band's edge, though their lowest states and its own aren't all on one kind of site.", "In the search for starts this pair at +3 and +2 lay above its separated parts at every Fermi level, so there it isn't bound, and would last only while they can't move."]}, "run_times": ["HSE06 relaxation and search for lower electronic states in our DFT code, 4 runs (171 atoms): 24 to 29 s each on one H100.", "HSE06 in our DFT code: both charges' relaxations, the points of both curves, and the searches for lower electronic states (171 atoms): 212 s on one H100.", "HSE06 relaxation of the perfect supercell, and band edges in the primitive cell, in our DFT code (170 atoms): 19 s on one H200.", "HSE06 electron–phonon couplings with the band edges in our DFT code (171 atoms): 160 s on one H100.", "DD-r²SCAN in our DFT code: both charges' relaxations, the points of both curves, and the searches for lower electronic states (171 atoms): 336 s on one H100.", "DD-r²SCAN relaxation of the perfect supercell, and band edges in the primitive cell, in our DFT code (170 atoms): 17 s on one H200.", "HISS in our DFT code: both charges' relaxations, the points of both curves, and the searches for lower electronic states (171 atoms): 297 s on one H100.", "HISS relaxation of the perfect supercell, and band edges in the primitive cell, in our DFT code (170 atoms): 51 s on one H200.", "r²SCAN in our DFT code: both charges' relaxations, the points of both curves, and the searches for lower electronic states (171 atoms): 1,414 s on 32 vCPUs (Intel Xeon 6975P-C).", "r²SCAN relaxation of the perfect supercell, and band edges in the primitive cell, in our DFT code (170 atoms): 20 s on 32 vCPUs (AMD EPYC)."]}